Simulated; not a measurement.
{"formula": "BaLa2ZnO5", "space_group": "I4/mcm", "property": "self-trapping of a carrier as a small polaron", "of": {"carrier": "electron"}, "method": {"name": "r²SCAN supercell at one k-point, searched from several distortions in PBEsol, with the carrier's self-interaction avoided by taking its energy from an orbital of the distorted, neutral cell and its forces from a run with a twentieth of it, and corrected for the cell's size", "program": "VASP 6.6.1, with our DFT code for the permittivities, and pydefect 0.10.1 for the correction", "known_error": "In 34 cases in oxides and halides, of which only three were free holes, it agreed with measurement on whether a carrier traps itself."}, "notes": ["The remaining notes are on the crystal's structure and ground state.", "The gap in r²SCAN is typically 20 to 30% too narrow, by our tests."], "caution": "Some of these results are doubtful; see the notes after them.", "values": {"trapping_energy_eV": null}, "structure": {"cell": {"a": 6.905, "c": 11.588}, "sites": [["Ba", "4a", 0, 0, 0.25], ["La", "8h", 0.1747, 0.6747, 0], ["Zn", "4b", 0, 0.5, 0.25], ["O", "4c", 0, 0, 0], ["O", "16l", 0.1452, 0.6452, 0.3661]], "relaxed_in": "r²SCAN", "starting_structure": "a measured one from the Crystallography Open Database"}, "ground_state": {"method": "r²SCAN", "program": "our DFT code", "energy_above_hull_meV_per_atom": 0, "magnetic_order": "none"}, "notes_on_the_results": {"notes": ["The supercell has 72 atoms, and its images lie 9.8 Å apart. In that cell, at one mean-value k-point, away from Γ, VASP relaxed two starting distortions with PBEsol, and then with r²SCAN the lowest that stayed localised and the likeliest that didn't. In r²SCAN, at that k-point, the undistorted cell's lowest empty orbital is 77% on La, 10% on O and 9% on Ba, counting only what lies within spheres about the atoms, which would miss much of it if it is s-like. The electron's level is the energy of the lowest empty orbital of the distorted, neutral cell.", "Self-trapping energy: not settled, since the electron is bound by 0.06 eV on La, whose empty 4f levels r²SCAN puts too low, so neither the site nor the energy can be trusted.", "In the lowest state whose relaxation finished in r²SCAN, the electron gains 0.06 eV over a free one at the conduction-band bottom, and its level lies 0.65 eV below that edge. In this small cell the electron is on the verge of spreading out, so these numbers are for the lowest-energy structure in which it stayed localised. The true polaron may be a little wider, with a slightly different energy, and its level's depth is less certain than usual. These numbers, and the structure below, are only for information and may be wrong.", "The carrier is shared by two La, which close from 3.41 to 3.28 Å and hold 24% of its orbital each.", "These energies already include pydefect's correction for the cell's small size, mostly for the ions' polarisation beyond it. It lowers the electron's energy by 0.32 eV and deepens its level by 0.63 eV, but those parts depend on the supercell. The correction uses a high-frequency permittivity of 4.4 to 4.5 by axis, and a static permittivity of 25 to 34 by axis."]}, "run_times": {"this_property": ["Our DFT code, r²SCAN single point (18 atoms, 32 k-points): 10 s on 4 vCPUs (AMD EPYC).", "Our DFT code, r²SCAN DFPT Γ-point phonons, permittivity and Born charges with their ground state (18 atoms, 32 k-points, further k-points of its own for the field's response): 23 s on 16 vCPUs (AMD EPYC).", "pydefect, finite-size charge corrections, 4 runs: 2 to 5 s each on 4 vCPUs, summing to 14 s."]}}